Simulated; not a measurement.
{"formula": "La4Se3", "space_group": "R-3m", "property": "optical response and colour of a metal", "method": {"name": "r²SCAN+rVV10", "program": "dft", "known_error": "In our tests on 21 metals, its reflectance near 633 nm missed the measured one by 4 percentage points in the median, but by 19 to 28 in copper, TiN and AuAl₂, and in an earlier test by 38 in VN."}, "notes": ["The spectrum is that of independent particles, without local fields or spin–orbit coupling. The free electrons' damping isn't calculated, but taken as 0.1 eV. The transitions between bands are smeared by 0.1 eV, and their lifetimes, which would smooth peaks and dips, are left out.", "A reflectance is a flat surface's at normal incidence, and the colour is that of its mirror reflection in daylight. They and ε are means over polarisations. The film is free-standing and has that mean ε, and the sunlight is AM1.5G. The sphere is far smaller than the wavelength, and a value for a range is a mean over photon energy. The dip is the lowest clear local minimum from 390 to 750 nm, and its place is only rough.", "These are the figures of the magnetic order that is given, and can change much with that order. The plasma energy and colour can be far off if the moments are false. Local fields would change ε most for light polarised perpendicular to its layers. r²SCAN+rVV10 misplaces the f levels of La, so the transitions from or to them are unreliable.", "The lowest plasmon is taken as the first energy at which ε₁ rises through zero with an ε₂ under 2, or under 5 if that zero is sharp. The strongest peak of energy loss can lie far higher. Over 8 eV ε₁ often grazes zero, so the plasmon can be many eV wide, and another zero could have counted. Its energy hasn't been tested against measurement."], "caution": "The crystal's structure or ground state is in some doubt; see the notes after the results.", "structure": {"cell": {"a": 4.222, "c": 42.108}, "sites": [["La", "6c", 0, 0, 0.1278], ["La", "6c", 0, 0, 0.3769], ["Se", "3a", 0, 0, 0], ["Se", "6c", 0, 0, 0.2479]], "relaxed_in": "r²SCAN+rVV10", "starting_structure": "a calculated one from the Alexandria database"}, "values": {"unscreened_plasma_energy_of_free_electrons_eV": 2.41, "least_unscreened_plasma_energy_over_polarisations_eV": 1.07, "polarisation_of_plasmon_and_onset": "across c", "lowest_plasmon_eV": 11.34, "interband_onset_eV": null, "reflectance_percent": {"450 nm": 28, "550 nm": 25, "633 nm": 40, "650 nm": 42}, "permittivity_at_633_nm": {"ε1": -1.6, "ε2": 4.8}, "dip_in_reflectance": {"wavelength_nm": 540, "reflectance_percent": 24}, "interband_ε2": {"0.5 eV": 63, "0.75 eV": 44, "1 eV": 24, "1.25 eV": 15, "1.5 eV": 7.6, "2 eV": 4.6, "3 eV": 3.8, "5 eV": 6.0}, "plasmonic_quality_−ε1/ε2_at_633_nm": 0.34, "colour_CIELAB": {"L*": 61, "a*": 13, "b*": 2, "C*": 13}, "sunlight_absorbed_by_an_opaque_piece_percent": 49, "daylight_through_a_10_nm_film_percent": 63, "width_of_hyperbolic_range_eV": 0.0, "absorption_of_a_small_sphere_in_water_um2_per_um3": {"400 to 700 nm": 33, "700 to 1350 nm": 12}, "mean_interband_ε2_from_800_to_2500_nm": 29}, "ground_state": {"method": "r²SCAN+rVV10", "program": "dft", "energy_above_hull_meV_per_atom": 74, "magnetic_order": "antiferromagnetic"}, "notes_on_the_results": {"notes": ["The free electrons' plasma energy is 2.41 eV (2.9 across c and 1.1 along c). The plasmon is given for light polarised across c, where the crystal conducts best. That polarisation's ε₁ first rises through zero at 2.16 eV, but with an ε₂ of 4.0 that is too damped to count as a plasmon. With such a loss a zero counts only if its width is under a fifth of its energy, and this one's width is 0.77 eV. The lowest zero that is sharp, or has little loss, is the plasmon at 11.34 eV.", "Up to 8 eV, the mean ε₂ of the transitions between bands has local peaks of 5.3 at 2.6 eV and 8.4 at 5.3 eV. For light polarised across c, the ε₂ of the transitions between bands is already over 1 at 0.3 eV, the lowest energy that is looked at, so no onset is given. A clear window, in which it stays under 1 just above the plasmon, is looked for only where the plasmon lies under 5 eV.", "Between 0.5 and 5 eV, a small sphere of it in water absorbs with its most prominent peak at 1.80 eV, where its cross-section for each volume is 42 μm² per μm³ and ε is −3.1 + 4.5i for the polarisation that absorbs most. The sphere's plasmon needs ε₁ near −3.5 and a small ε₂.", "From 0.3 eV, the lowest energy that is looked at, to 0.68 eV, ε₁ is negative for one polarisation and positive for another, and that is the widest of several such stretches. But to count as hyperbolic it has to be larger in size than ε₂ in both, and no such range is 0.05 eV wide. Within that stretch it comes nearest at 0.44 eV, where ε is −47 + 81i across c and 37 + 65i along c.", "The remaining notes are on the crystal's structure and ground state.", "Only some starts reach its moments, and DFT often gives such a metal moments that the real one lacks, so this one's may not be real."]}, "run_times": {"this_property": ["r²SCAN+rVV10 single point with independent-particle optics (7 atoms, 432 k-points, 154 bands, k·p interpolation between the k-points, spin-polarised): 79 s on 16 vCPUs (AMD EPYC)."]}}